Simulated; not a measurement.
{"molecule": "MnF2", "what": "The cross section and rate for the ionisation of manganese difluoride by electrons, with its polarisability, in the gas", "formula": "F2Mn", "about": "Each species is calculated as one molecule in vacuum, in its lowest form found. Molecules are chosen to fill series, and some have never been made.", "series": ["The ions of MF2, in the gas", "The ions of MnFX, in the gas", "The ions of MnX2, in the gas", "The ions of MnCp₂₋ₙFₙ, in the gas", "The ions of Mn(EtCp)₂₋ₙFₙ, in the gas", "The ions of MnFₙ, in the gas"], "method": {"structure": "The lowest form found of the neutral, a sextet, from starts that the learned potential OrbMol-v2 proposed. It was relaxed in ωB97X-D3(BJ), in PySCF.", "cross_section": "The binary-encounter-Bethe (BEB) model of Kim and Rudd (Phys. Rev. A 50, 3954), a formula with no fitted constant, on the binding and kinetic energies of Hartree–Fock orbitals from PySCF 2.15.1. Those are in def2-TZVP. The level with the largest share (96%) of the orbital that ωB97X-D3(BJ)'s ion lacks is moved to ωB97M-V's vertical ionisation energy, as is any that lies above that, and the others keep Hartree–Fock's energies, which are often too deep. The rates depend strongly on those levels, so they're rougher than the peak. It's the total over all the ions that a collision gives, but leaves out excitation followed by autoionisation. Orbitals of like energies are listed together. Atoms beyond Ne have that basis uncontracted, and SBKJC core potentials, after Huo and Kim (Chem. Phys. Lett. 319, 576). Ionisation from those cores is left out.", "on_G₀W₀'s_levels": "The same sum, on ωB97X-D3(BJ)'s orbitals in that basis, with their binding energies from PySCF's G₀W₀ (density-fitted, by analytic continuation), and with no level moved. Each estimates a band of the photoelectron spectrum, without spin–orbit coupling, though beyond about 20 eV a real band often breaks up into satellites. Levels that DFT puts deeper than 40 eV only keep DFT's energies, and are marked so. A level's make-up is Löwdin's, in the free atoms' orbitals. Each spin has levels of its own, which only roughly stand for the ion's multiplets.", "dipole_and_polarisability": "ωB97M-V without its VV10 term, in PySCF, with all electrons in x2c-TZVPPall and diffuse functions. The polarisability is the electronic part alone, from the dipole in small static fields."}, "checks_against_measurements": ["On 1 measured peak cross section of a transition metal's compound, BEB on Hartree–Fock's levels is off by 0.30 Å² (2.0%), but that is too few to judge. BEB on G₀W₀'s levels is off by 9.7%.", "The rates, and the cross sections away from the peak, aren't checked.", "On 23 measured first photoelectron bands of transition metals' compounds (mostly closed shells), G₀W₀ is off by a mean of 0.25 eV (2.6%) and at most 0.7 eV, which passes the limit of 5% that was set beforehand. Their deeper levels aren't checked.", "On 16 measured polarisabilities (of hydrides, halides, three metallocenes and OsO4), ωB97M-V is off by a mean of 0.31 Å³ (3.6%), which passes the limit of 6% that was set beforehand, as do its trends. It had no case like this one, so this counts as unchecked."], "vertical_ionisation_energy_eV": {"ωB97M-V": 11.6, "PBE0-D3(BJ)": 11.6, "r²SCAN-D4": 11.27, "B2GP-PLYP-D3(BJ)": 11.81, "CCSD(T)": 11.9}, "Hartree–Fock_orbitals_[binding_eV,kinetic_eV,electrons]": [[13.7, 112.4, 1, "moved to the ionisation energy"], [14.6, 116.8, 2], [15.6, 80.3, 5], [15.9, 82.2, 3], [17.2, 81.5, 1], [18.1, 172.9, 2], [19.0, 118.9, 1], [19.1, 147.3, 2], [40.3, 105.8, 4], [61.6, 91.7, 3], [75.9, 94.6, 3], [100.5, 50.3, 1], [112.5, 51.2, 1], [713.2, 1013.4, 4]], "BEB_cross_section_Å²": {"12 eV": 0.00742, "15 eV": 0.0755, "20 eV": 0.783, "30 eV": 2.28, "50 eV": 3.86, "70 eV": 4.56, "100 eV": 4.95, "200 eV": 4.7, "500 eV": 3.23, "1000 eV": 2.1}, "its_peak": {"eV": 122, "Å²": 5.0}, "BEB_rate_coefficient_for_Maxwellian_electrons_m³_per_s": {"kT = 2 eV": {"value": 1.9e-17, "with_the_methods'_highest_and_lowest_ionisation_energies": [1.8e-17, 2.1e-17]}, "kT = 3 eV": {"value": 2.8e-16, "with_the_methods'_highest_and_lowest_ionisation_energies": [2.7e-16, 2.9e-16]}, "kT = 5 eV": {"value": 2.9e-15, "with_the_methods'_highest_and_lowest_ionisation_energies": [2.8e-15, 2.9e-15]}, "kT = 10 eV": {"value": 2.2e-14, "with_the_methods'_highest_and_lowest_ionisation_energies": [2.1e-14, 2.2e-14]}}, "on_G₀W₀'s_levels": {"G₀W₀_levels_[binding_eV,kinetic_eV,electrons,make-up]": [[11.7, 114.0, 1, "49% Mn 3d, 27% Mn 4s"], [12.2, 145.4, 2, "57% F 2p, 41% Mn 3d"], [13.8, 80.6, 2, "98% F 2p"], [14.2, 83.0, 6, "96% F 2p"], [14.4, 173.3, 2, "99% Mn 3d"], [15.5, 84.7, 1, "86% F 2p"], [15.7, 120.4, 2, "57% Mn 3d, 42% F 2p"], [16.4, 107.7, 1, "62% F 2p, 33% Mn 3d"], [35.2, 107.2, 4, "95% F 2s"], [56.7, 91.8, 3, "99% Mn 3p", "DFT's"], [63.1, 94.0, 3, "100% Mn 3p", "DFT's"], [89.5, 50.1, 1, "99% Mn 3s", "DFT's"], [95.5, 50.9, 1, "100% Mn 3s", "DFT's"], [672.1, 1012.9, 4, "100% F 1s", "DFT's"]], "BEB_cross_section_Å²": {"12 eV": 0.00565, "15 eV": 0.265, "20 eV": 1.39, "30 eV": 3.13, "50 eV": 4.9, "70 eV": 5.65, "100 eV": 6.03, "200 eV": 5.62, "500 eV": 3.81, "1000 eV": 2.46}, "its_peak": {"eV": 114, "Å²": 6.07}, "BEB_rate_coefficient_for_Maxwellian_electrons_m³_per_s": {"kT = 2 eV": 4.2e-17, "kT = 3 eV": 5.2e-16, "kT = 5 eV": 4.7e-15, "kT = 10 eV": 3e-14}, "agreement": "Its first level, at 11.68 eV, is 1% above ωB97M-V's vertical ionisation energy. Its peak is 21% above that on Hartree–Fock's levels, and its rate at kT = 3 eV is 89% above theirs."}, "in_ωB97M-V": {"dipole_moment_D": 0.0, "mean_polarisability_Å³": 3.69}, "atoms_in_ωB97X-D3(BJ)_Å": "Mn 0.000 0.000 0.000; F 1.685 -0.154 0.618; F -1.685 0.154 -0.618", "run_times": ["ωB97X-D3(BJ) relaxations of a neutral species, with its vibrations, and its single points in four functionals and with spin–orbit coupling, and its ions at that structure, its Hartree–Fock orbitals and its dipole in small fields, in PySCF (3 atoms): 250 s on 4 vCPUs (AMD EPYC).", "ωB97X-D3(BJ) single points of a neutral and its cation, with the neutral's Hartree–Fock orbitals and G0W0 levels, in PySCF (3 atoms): 30 s on 4 vCPUs (AMD EPYC)."]}